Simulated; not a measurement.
{"formula": "LaCo2P2", "space_group": "I4/mmm", "property": "Raman spectrum", "method": {"name": "harmonic modes at Γ, from force constants by displacements in r²SCAN", "program": "The DFT code, with our own scripts for the modes and their symmetries", "known_error": "In our tests on 8 metals, half of 23 measured Raman lines were met within 2.1%, but three were 13 to 15% off."}, "notes": ["Only a few kinds of bond are examined in naming a mode's motion, so it may also stretch others.", "The lines' areas aren't calculated.", "Scattering by magnons is left out.", "The k-points can move a metal's low modes far: in our tests a denser mesh raised one by half in one metal, and made a large imaginary one real in another.", "The remaining notes are on the crystal's structure and ground state.", "r²SCAN can give a metal moments that are too large, or that the real one lacks, and can choose the wrong order."], "caution": "Some of these results are doubtful; see the notes after them.", "structure": {"cell": {"a": 3.806, "c": 11.009}, "sites": [["La", "2a", 0, 0, 0], ["Co", "4d", 0, 0.5, 0.25], ["P", "4e", 0, 0, 0.3503]], "relaxed_in": "r²SCAN", "starting_structure": "a calculated one from the Materials Project"}, "values": {"lines_allowed_by_symmetry": 4, "strongest_line_cm-1": null, "strongest_line_percent_of_area": null, "strongest_line_efficiency_1e-9_per_cm_per_sr": null, "total_efficiency_1e-9_per_cm_per_sr": null, "lines": [{"frequency_cm-1": 196, "symmetry": "Eg", "kinetic_energy_and_motion": "Co 64%, P 36%"}, {"frequency_cm-1": 214, "symmetry": "B1g", "kinetic_energy_and_motion": "Co 100%"}, {"frequency_cm-1": 373, "symmetry": "A1g", "kinetic_energy_and_motion": "P 100%"}, {"frequency_cm-1": 375, "symmetry": "Eg", "kinetic_energy_and_motion": "P 64%, Co 36%; stretches Co–P"}], "optical_modes_by_where_symmetry_allows_them": {"Raman": "A1g + B1g + 2Eg", "infrared": "2A2u + 2Eu"}}, "ground_state": {"method": "r²SCAN", "program": "dft", "energy_above_hull_meV_per_atom": 0, "magnetic_order": "antiferromagnetic", "kind_of_order_is_decided_in_this_method": false}, "notes_on_the_results": {"notes": ["In r²SCAN the crystal has no gap, so any laser would be in resonance.", "A separate calculation of its harmonic spectrum, by frozen waves, found no imaginary mode at its own wavevectors.", "The remaining notes are on the crystal's structure and ground state.", "Learned potentials relaxed some other structures of this formula and put them higher, and DFT didn't calculate them, so one may still be lower.", "The magnetic order is undecided, since the lowest states are too close to rank with confidence."]}, "run_times": {"this_property": ["r²SCAN finite-difference Γ-point phonons with their ground state (10 atoms, 588 k-points, spin-polarised): 6.3 min on 16 vCPUs (AMD EPYC)."]}}